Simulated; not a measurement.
{"formula": "BaZn(CO3)F2", "space_group": "P6_3/m", "property": "point defect", "of": {"defect": "Ba on Zn's site"}, "method": {"name": "r²SCAN supercell at one k-point, searched from several starting structures in PBEsol, corrected for its size, and set against HSE06's band edges", "program": "VASP 6.6.1, with our DFT code for the band edges and the permittivity, and pydefect 0.10.1 for the correction", "known_error": "This sort of defect wasn't checked systematically, but donors' levels deeper than 0.1 eV were 0.4 eV from measured ones on average, and anion vacancies' 0.6 eV; formation energies were 0.5 eV off for Schottky and Frenkel pairs, nearly all in halides, and a like calculation of neutral oxygen vacancies was 0.8 eV off."}, "notes": ["Charges from +2 to −2 were calculated, in a supercell of 64 atoms whose images lie 9.7 Å apart. There, at one mean-value k-point, away from Γ, VASP relaxed 16 defect structures with PBEsol, and then, with r²SCAN, the best at each charge that the defect held. A relaxation stops, often at its first step in the second functional, once it is predicted to gain under 4 meV more in the first or 8 meV in the second, and that gain is counted. One that runs out of steps may have up to 50 meV left. The size correction (after Kumagai and Oba) uses a static permittivity of 7.8 to 11.6 by axis.", "An electron that might trap itself beside it wasn't sought. This Ba has its usual valence at a charge of 0, so at −2 the last electrons may be trapped on the host's atoms beside it. Only the nearest neighbours are listed, so longer bonds may be left out.", "The remaining notes are on the crystal's structure and ground state.", "The gap in r²SCAN is typically 20 to 30% too narrow, by our tests."], "caution": "Some of these results are doubtful; see the notes after them.", "structure": {"cell": {"a": 4.853, "c": 9.812}, "sites": [["Ba", "2b", 0, 0, 0], ["Zn", "2c", "1/3", "2/3", 0.25], ["C", "2d", "2/3", "1/3", 0.25], ["O", "6h", 0.3777, 0.1036, 0.25], ["F", "4f", "1/3", "2/3", 0.0456]], "relaxed_in": "r²SCAN", "starting_structure": "a measured one from the Crystallography Open Database"}, "values": {"stable_charges": null, "transition_levels": null, "formation_energy_with_fermi_level_at_valence_band_top_eV": null, "formation_energy_with_fermi_level_in_mid_gap_eV": null}, "ground_state": {"method": "r²SCAN", "program": "our DFT code", "energy_above_hull_meV_per_atom": 0, "magnetic_order": "none"}, "notes_on_the_results": {"notes": ["The band edges are HSE06's, by our DFT code, 7.1 eV apart. Aligned by the mean electrostatic potential, HSE06's valence-band top lies 0.99 eV below r²SCAN's, and its conduction-band bottom 0.40 eV above r²SCAN's, whose gap is 5.76 eV with the supercell's settings. Unless it is said below, a deep level stays put while those edges move, so its depth changes by that edge's shift.", "The defect's levels aren't settled, since at a charge of +2 a run didn't finish or didn't settle.", "The study goes on without counting those runs of the defect, so none of the numbers below is settled. As the Fermi level rises through the gap, the defect's charge goes from +1 to 0, then −2. (+1/0) lies 1.54 eV above the valence-band top and 5.61 eV below the conduction-band bottom: its hole traps itself on a pair of O that were 2.17 Å apart. That comes from the closed shell's own orbital, counted from the band edge, which avoids the self-interaction that spreads such a carrier. This level moves with that edge, so HSE06's shift is no part of its depth. This study doesn't try the perfect crystal, which may trap a hole as deeply by itself. (0/−2) lies 6.15 eV above the valence-band top and 1.00 eV below the conduction-band bottom. It takes more than one electron at once (negative U), and there the charge −1 lies 0.11 eV higher.", "At a charge of 0, it has 2 F at 2.45 Å, 6 O at 2.46 to 2.81 Å and 1 C at 2.99 Å, where Zn had 2 F at 2.01 Å, 6 O at 2.02 to 2.85 Å and 1 C at 2.80 Å. At a charge of −2, it has 2 F at 2.39 to 2.54 Å and 5 O at 2.48 to 2.78 Å, where Zn had 2 F at 2.01 Å and 5 O at 2.02 to 2.85 Å, and lies 0.5 Å off the site, and one F atom has moved 0.8 Å away from the defect's site. At a charge of +1 the defect has the trapped hole. It is shared by two O, which close from 2.17 to 2.03 Å and hold 49% and 36% of its orbital.", "Formation energy, not settled: 3.31 eV with the Fermi level in mid-gap (1.77 eV at the valence-band top and 1.31 eV at the conduction-band bottom), under the conditions of growth that favour the defect most, with chemical potentials, counted from the elements at 0 K, of −7.06 eV for Ba and −2.84 eV for Zn, in equilibrium with solid BaF₂ from the Materials Project and solid BaCO₃ from the Materials Project. Under the conditions that favour it least, it costs 0.69 eV more.", "At a charge of +1 the defect can capture an electron from the conduction-band bottom, which frees 5.61 eV. Its luminescence isn't settled, since its levels aren't, so these numbers are only for information. The atoms then move, by 3.8 amu^½ Å in mass-weighted distance, and give 1.57 eV to phonons, so the emission peaks at 4.04 eV. Of that relaxation, 0.57 eV is the correction for the cell's size, mostly for the ions' polarisation beyond it. The motion and its forces are only those within the cell. By the forces that set off that motion, the phonons' mean energy is 95 meV, and so the Huang–Rhys factor is 17. That makes the band 0.91 eV wide at half its height in the cold, and 0.93 eV at 300 K. The two states' parabolas cross 2.6 eV up, which is the classical barrier to capture without light. Any error in HSE06's gap passes into these energies.", "At a charge of +2 at least one starting structure didn't settle, or rearranged the whole cell, and is left out."]}, "run_times": {"this_property": ["Our DFT code, r²SCAN single point (16 atoms, 75 k-points): 8 s on 4 vCPUs (AMD EPYC).", "Our DFT code, HSE06 single point with band energies (16 atoms, 32 k-points, bands at 1 k-point): 26 s on 16 vCPUs (AMD EPYC).", "Our DFT code, r²SCAN single point with band energies (16 atoms, 108 k-points, bands at 4 k-points): 12 s on 4 vCPUs (AMD EPYC).", "Our DFT code, r²SCAN DFPT Γ-point phonons, permittivity and Born charges with their ground state (16 atoms, 75 k-points, further k-points of its own for the field's response): 21 s on 16 vCPUs (AMD EPYC).", "pydefect, finite-size charge corrections, 25 runs: 2 to 3 s each on 4 vCPUs (AMD EPYC), summing to 57 s.", "Its runs, timed or not, include those on the perfect crystal, and any on an element, but not those behind its hull of competing phases."]}}